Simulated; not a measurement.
{"formula": "La2Pd4CuSn3", "space_group": "P-4m2", "property": "Mössbauer parameters", "of": {"nucleus": "119Sn"}, "method": {"name": "r²SCAN", "program": "dft", "known_error": "In our tests its isomer shifts missed 27 measured ones by 0.12 mm/s on average, and its splittings were typically a quarter off, and too large for tin(II)."}, "notes": ["The parameters are for atoms at rest. Velocities are for the γ ray of 23.87 keV. The splitting has the sign of eQVzz, for the excited level's tabulated quadrupole moment Q of −132 mb (Stone, IAEA, INDC(NDS)-0833, 2021). A site's number counts its element's sites in the structure's order.", "The isomer shift is against CaSnO₃ or SnO₂, from the density at the nucleus by a straight line that is fitted to the measured shifts of 27 sites. How well it ranks similar crystals hasn't been tested.", "Spin–orbit coupling is left out, which can move the gradients at and beside Sn. In our tests it moved some heavy elements' by next to nothing, and Bi's in Bi₂Se₃ by over half."], "values": {"sites": {"Sn1": {"isomer_shift_mm_per_s": 1.73, "quadrupole_splitting_mm_per_s": 0.26, "Vzz_1e21_V_per_m2": -3.2, "asymmetry": 0, "Vzz_axis": "along c"}, "Sn2": {"isomer_shift_mm_per_s": 1.72, "quadrupole_splitting_mm_per_s": 0.08, "Vzz_1e21_V_per_m2": -0.92, "asymmetry": 0.11, "Vzz_axis": "at right angles to c"}}, "mean_isomer_shift_mm_per_s": 1.72}, "structure": {"cell": {"a": 4.574, "c": 10.419}, "sites": [["La", "2g", 0, 0.5, 0.2562], ["Pd", "1a", 0, 0, 0], ["Pd", "1b", 0.5, 0.5, 0], ["Pd", "2g", 0, 0.5, 0.6201], ["Cu", "1c", 0.5, 0.5, 0.5], ["Sn", "1d", 0, 0, 0.5], ["Sn", "2g", 0, 0.5, 0.8695]], "relaxed_in": "r²SCAN", "starting_structure": "a calculated one from the Alexandria database"}, "ground_state": {"method": "r²SCAN", "program": "dft", "energy_above_hull_meV_per_atom": 36, "magnetic_order": "none"}, "notes_on_the_results": {"notes": ["At Sn2, a coarser mesh of k-points changes the quadrupole splitting by 0.01 mm/s.", "By Löwdin's projections, Sn1's valence shell holds 1.38 s and 3.06 p electrons, of which the p orbital along the axis of Vzz holds 1.01 electrons, and the two across it 1.03 each on average; Sn2's valence shell holds 1.38 s and 2.91 p electrons, of which the p orbital along the axis of Vzz holds 0.99 electrons, and the two across it 0.96 each on average. These counts move charge from anions to cations, so they compare only between sites with like neighbours, and to about 0.03 electron. In our tests an imbalance of under 0.2 electron followed the gradient poorly. In a few test crystals an s electron was worth about +3.6 mm/s of shift, and a p electron −0.4."]}, "run_times": {"this_property": ["r²SCAN single point with electric field gradients, 2 runs (10 atoms): 21 s (864 k-points) and 36 s (1,800 k-points) on 16 vCPUs (AMD EPYC).", "r²SCAN single point (10 atoms, 384 k-points): 40 s on 4 vCPUs (AMD EPYC).", "Together these used 18 vCPU-minutes."]}}